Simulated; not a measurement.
{"formula": "Ba6Ge5N2", "space_group": "Pmmn", "property": "Bader charges", "method": {"name": "r²SCAN, with Bader's analysis of the density", "program": "our DFT code", "known_error": "In our tests on over 100 crystals, our DFT code's and VASP's mean charges of an element differed by 0.01 e in the median, and by about 0.3 e at most, in perchlorates, where our DFT code's match a calculation with all the electrons."}, "notes": ["Sites are numbered by element in the order of the structure's list, and are given only where an element's atoms differ by 0.05 e or more.", "A Bader charge is not an oxidation state: in a salt it's usually smaller, and in an alloy it also counts how the atoms share the space.", "Our own script averages the atoms' charges, and gives any maximum of the density on a bond between two like atoms of a non-metal or metalloid to those atoms.", "Electrons between the atoms, as in an electride, count as an atom's unless the density has a maximum there."], "values": {"mean_charges_e": {"Ba": 1.24, "Ge": -0.79, "N": -1.72}, "charges_of_unlike_sites_e": {"Ba1": 1.2, "Ba2": 1.28, "Ba3": 1.18, "Ba4": 1.29, "Ge1": 0.21, "Ge2": -1.02, "Ge3": -1.07}, "mean_basin_volumes_Å3": {"Ba": 29.9, "Ge": 33.1, "N": 18.8}}, "structure": {"origin_choice": 2, "cell": {"a": 4.184, "b": 18.941, "c": 9.666}, "sites": [["Ba", "2a", 0.25, 0.25, 0.2453], ["Ba", "2b", 0.25, 0.75, 0.1556], ["Ba", "4e", 0.25, 0.0669, 0.8872], ["Ba", "4e", 0.25, 0.6105, 0.4645], ["Ge", "2a", 0.25, 0.25, 0.5907], ["Ge", "4e", 0.25, 0.0575, 0.2597], ["Ge", "4e", 0.25, 0.6175, 0.8464], ["N", "4e", 0.25, 0.17, 0.7082]], "relaxed_in": "r²SCAN", "starting_structure": "a calculated one from the Materials Project"}, "ground_state": {"method": "r²SCAN", "program": "our DFT code", "energy_above_hull_meV_per_atom": 0, "magnetic_order": "none"}, "run_times": {"this_property": ["Our DFT code, r²SCAN single point with Bader charges (26 atoms, 128 k-points): 36 s on 16 vCPUs (AMD EPYC)."]}}